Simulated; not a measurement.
{"formula": "C18H20O2", "space_group": "P-1", "property": "spin–orbit splittings at the band edges", "method": {"name": "r²SCAN with spin–orbit coupling", "program": "dft", "known_error": "In our tests on 11 semiconductors with no atom heavier than tellurium, r²SCAN's split-off energies were typically 5% under the measured ones (in Carrier and Wei, arXiv:cond-mat/0403409), while its gaps are usually too narrow, and its spin splittings have had only one test against measurement (Sakano et al., arXiv:1205.3005)."}, "notes": ["The bands, and so the gap, were made self-consistent with spin–orbit coupling, with no atom moved.", "The crystal has an inversion, which with time reversal keeps every level twofold, so no band's spins are split.", "Coordinates of k are in the reciprocal axes of the conventional cell.", "The remaining notes are on the crystal's structure and ground state.", "In a crystal of molecules, the gap in r²SCAN+rVV10 was typically 35 to 45% narrower than by G₀W₀ in our tests."], "structure": {"cell": {"a": 6.122, "b": 10.753, "c": 11.197, "alpha": 101.13, "beta": 104.16, "gamma": 103.27}, "sites": [["C", "2i", 0.0374, 0.234, 0.0777], ["C", "2i", 0.0506, 0.3791, 0.6078], ["C", "2i", 0.065, 0.3248, 0.9898], ["C", "2i", 0.0703, 0.9454, 0.7683], ["C", "2i", 0.0882, 0.4396, 0.3136], ["C", "2i", 0.1127, 0.0347, 0.6957], ["C", "2i", 0.1287, 0.5607, 0.3992], ["C", "2i", 0.1275, 0.6233, 0.7814], ["C", "2i", 0.1568, 0.712, 0.1234], ["C", "2i", 0.1711, 0.761, 0.8694], ["C", "2i", 0.209, 0.8609, 0.7903], ["C", "2i", 0.2674, 0.4395, 0.7002], ["C", "2i", 0.2987, 0.0426, 0.6436], ["C", "2i", 0.3032, 0.5598, 0.7859], ["C", "2i", 0.3714, 0.7114, 0.0777], ["C", "2i", 0.3925, 0.7994, 0.9867], ["C", "2i", 0.3928, 0.8693, 0.7354], ["C", "2i", 0.4395, 0.9585, 0.6638], ["H", "2i", 0.0068, 0.1318, 0.0235], ["H", "2i", 0.0018, 0.0992, 0.6797], ["H", "2i", 0.0754, 0.0569, 0.1925], ["H", "2i", 0.1286, 0.7728, 0.5384], ["H", "2i", 0.1015, 0.4276, 0.044], ["H", "2i", 0.1366, 0.6445, 0.184], ["H", "2i", 0.1833, 0.8117, 0.1823], ["H", "2i", 0.2001, 0.2584, 0.1561], ["H", "2i", 0.2161, 0.3196, 0.9555], ["H", "2i", 0.2288, 0.393, 0.3231], ["H", "2i", 0.2279, 0.1726, 0.5563], ["H", "2i", 0.2975, 0.6075, 0.4723], ["H", "2i", 0.3577, 0.6095, 0.0306], ["H", "2i", 0.4073, 0.3927, 0.7047], ["H", "2i", 0.4171, 0.9017, 0.0383], ["H", "2i", 0.4204, 0.0383, 0.3799], ["H", "2i", 0.4735, 0.6037, 0.8574], ["H", "2i", 0.4501, 0.1982, 0.0434], ["H", "2i", 0.5013, 0.803, 0.7477], ["H", "2i", 0.4683, 0.2535, 0.8413], ["O", "2i", 0.0249, 0.261, 0.526], ["O", "2i", 0.3519, 0.1292, 0.5748]], "relaxed_in": "r²SCAN+rVV10", "starting_structure": "a measured one from the Crystallography Open Database"}, "values": {"r²SCAN_gap_without_the_coupling_eV": 3.79, "r²SCAN_gap_with_the_coupling_eV": 3.79, "valence_top_at": "zone-boundary point k = (0, 0, 0.5)", "conduction_bottom_at": "zone-boundary point k = (0, 0.5, 0)", "valence_spin_splitting_meV": 0, "valence_spin_splitting_coefficient_α_eV_Å": 0, "conduction_spin_splitting_meV": 0, "conduction_spin_splitting_coefficient_α_eV_Å": 0}, "ground_state": {"method": "r²SCAN+rVV10", "program": "dft", "energy_above_hull_meV_per_atom": 132, "magnetic_order": "none"}, "notes_on_the_results": {"notes": ["Without the coupling, neither edge is a threefold level that lies clear of the other bands, so no split-off energy is given."]}, "run_times": {"this_property": ["r²SCAN single point, 2 runs (80 atoms): 13 s (16 k-points) and 25 s (72 k-points) on 16 vCPUs (Intel Xeon).", "r²SCAN single point with band energies, 3 runs (80 atoms, 16 k-points): from 19 s (bands at 30 k-points) to 49 s (bands at 82 k-points) on 16 vCPUs (Intel Xeon), summing to 1.9 min.", "r²SCAN+SOC single point with band energies (80 atoms, 16 k-points, with a search for the band edges over many further k-points): 92 s on 16 vCPUs (Intel Xeon).", "Together these used 66 vCPU-minutes."]}}